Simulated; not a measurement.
{"formula": "Cs4PbBr6", "space_group": "R-3c", "property": "phonon spectrum", "method": {"name": "harmonic phonons by finite displacements in r²SCAN+rVV10", "program": "The DFT code for the forces and phonopy 4.13 for the interpolation, with our own scripts for the force constants and sums", "known_error": "In our tests of r²SCAN on insulators without moments, the highest optical frequency at Γ, without any longitudinal shift, was typically 1.3% from the measured one (91 crystals) and the entropy at 298 K 1.2% (62), with nine in ten within about 6 and 4%, but one soft polar mode was 30% too low."}, "notes": ["The force constants are from frozen waves at 4 distinct wavevectors, on a superlattice that is at least 19 Å across.", "The LO–TO splitting is from Born charges and ε∞ found by perturbation theory with r²SCAN.", "The optical frequencies at Γ are without the shift of the longitudinal modes.", "The sums over the modes are given whether or not the crystal survives to each temperature, and leave out anharmonicity and thermal expansion.", "An instability between the calculated wavevectors could be missed, as could a weak one to a uniform strain.", "The Debye temperature is that of a Debye spectrum with the same mean frequency, and can lie far from the usual one, which rests on the sound waves.", "The dispersion's lines are in the reciprocal axes of the conventional cell, and run from Γ up to the wave that doubles the primitive cell. A point with * is interpolated, which is least sure for the lowest branches, and can make a real mode imaginary. At ζ = 0 the longitudinal modes have their shift for that direction.", "Wavevectors q are in the reciprocal axes of the conventional cell.", "The vibrations are calculated without spin–orbit coupling, which can shift them with such heavy atoms.", "The remaining notes are on the crystal's structure and ground state.", "Without spin–orbit coupling, the gap in r²SCAN+rVV10 of a halide of Tl or Pb is typically about 10% too narrow.", "With spin–orbit coupling a gap in r²SCAN+rVV10 is usually too narrow, so it needn't be nearer the real one than the gap without."], "values": {"has_imaginary_modes": false, "highest_frequency_cm-1": 131, "optical_frequencies_at_gamma_cm-1": [20, 20, 36, 36, 37, 37, 37, 39, 41, 42, 42, 42, 45, 45, 47, 48, 50, 50, 50, 51, 51, 56, 58, 58, 58, 60, 60, 64, 67, 67, 67, 67, 68, 70, 74, 74, 75, 75, 75, 76, 76, 79, 79, 86, 86, 88, 88, 89, 89, 89, 92, 92, 99, 100, 101, 105, 105, 108, 108, 111, 111, 124, 126], "highest_longitudinal_frequency_at_gamma_cm-1": 131, "frequencies_at_zone_boundary_cm-1": {"q = (1/2, 0, 1/2)": [19, 19, 21, 21, 32, 32, 34, 34, 36, 36, 40, 40, 42, 42, 44, 44, 46, 46, 49, 49, 50, 50, 53, 53, 54, 54, 57, 57, 61, 61, 63, 63, 65, 65, 71, 71, 71, 71, 73, 73, 74, 74, 80, 80, 83, 83, 84, 84, 86, 86, 88, 88, 93, 93, 99, 99, 102, 102, 106, 106, 109, 109, 122, 122, 125, 125], "q = (0, 1/2, 1)": [21, 22, 23, 27, 30, 31, 34, 34, 35, 38, 39, 42, 42, 43, 44, 45, 45, 46, 47, 47, 48, 50, 52, 54, 55, 55, 57, 59, 60, 60, 61, 62, 64, 67, 68, 70, 71, 72, 73, 74, 74, 75, 77, 80, 82, 83, 83, 84, 85, 86, 87, 90, 91, 95, 97, 99, 102, 102, 106, 109, 111, 111, 121, 124, 125, 125], "q = (0, 0, 3/2)": [25, 25, 25, 25, 33, 33, 33, 33, 34, 34, 36, 36, 43, 43, 43, 43, 45, 45, 48, 48, 48, 48, 56, 56, 57, 57, 57, 57, 61, 61, 67, 67, 67, 67, 67, 67, 73, 73, 73, 73, 73, 73, 78, 78, 78, 78, 84, 84, 86, 86, 86, 86, 95, 95, 100, 100, 100, 100, 115, 115, 115, 115, 115, 115, 125, 125]}, "dispersion_cm-1": {"(ζ, 0, 0)": {"ζ = 0": [0, 0, 0, 20, 20, 36, 36, 37, 37, 38, 39, 41, 42, 42, 42, 45, 45, 47, 48, 50, 50, 51, 51, 52, 57, 58, 58, 59, 60, 60, 64, 67, 67, 67, 67, 68, 70, 74, 75, 75, 75, 76, 76, 79, 79, 79, 86, 86, 88, 88, 89, 89, 89, 92, 99, 100, 101, 104, 105, 105, 108, 111, 111, 123, 126, 129], "ζ = 3/4*": [23, 23, 24, 27, 28, 31, 31, 35, 38, 38, 40, 40, 41, 42, 43, 46, 46, 46, 46, 47, 49, 51, 51, 53, 54, 56, 57, 59, 59, 61, 63, 64, 66, 67, 69, 70, 71, 72, 72, 73, 73, 75, 78, 79, 82, 82, 83, 84, 85, 86, 87, 90, 91, 95, 96, 100, 102, 103, 107, 108, 112, 113, 120, 123, 125, 125], "ζ = 3/2": [21, 22, 23, 27, 30, 31, 34, 34, 35, 38, 39, 42, 42, 43, 44, 45, 45, 46, 47, 47, 48, 50, 52, 54, 55, 55, 57, 59, 60, 60, 61, 62, 64, 67, 68, 70, 71, 72, 73, 74, 74, 75, 77, 80, 82, 83, 83, 84, 85, 86, 87, 90, 91, 95, 97, 99, 102, 102, 106, 109, 111, 111, 121, 124, 125, 125]}, "(ζ, ζ, 0)": {"ζ = 0": [0, 0, 0, 20, 20, 36, 36, 37, 37, 38, 39, 41, 42, 42, 42, 45, 45, 47, 48, 50, 50, 51, 51, 52, 57, 58, 58, 59, 60, 60, 64, 67, 67, 67, 67, 68, 70, 74, 75, 75, 75, 76, 76, 79, 79, 79, 86, 86, 88, 88, 89, 89, 89, 92, 99, 100, 101, 104, 105, 105, 108, 111, 111, 123, 126, 129], "ζ = 1/3*": [18, 20, 22, 27, 28, 29, 32, 36, 37, 39, 39, 40, 41, 43, 44, 45, 45, 46, 46, 48, 49, 51, 52, 53, 54, 57, 58, 59, 60, 61, 61, 64, 64, 67, 67, 70, 72, 72, 72, 73, 75, 76, 77, 80, 81, 83, 84, 85, 86, 86, 87, 90, 91, 96, 98, 98, 101, 102, 105, 108, 109, 112, 118, 124, 125, 126], "ζ = 1/2": [21, 22, 23, 27, 30, 31, 34, 34, 35, 38, 39, 42, 42, 43, 44, 45, 45, 46, 47, 47, 48, 50, 52, 54, 55, 55, 57, 59, 60, 60, 61, 62, 64, 67, 68, 70, 71, 72, 73, 74, 74, 75, 77, 80, 82, 83, 83, 84, 85, 86, 87, 90, 91, 95, 97, 99, 102, 102, 106, 109, 111, 111, 121, 124, 125, 125]}, "(0, 0, ζ)": {"ζ = 0": [0, 0, 0, 20, 20, 36, 36, 37, 37, 37, 39, 41, 42, 42, 42, 45, 45, 47, 48, 50, 50, 51, 51, 53, 57, 58, 58, 58, 60, 60, 64, 67, 67, 67, 67, 68, 70, 74, 74, 75, 75, 75, 76, 76, 79, 79, 86, 86, 88, 88, 89, 89, 92, 92, 99, 100, 101, 105, 105, 108, 108, 111, 111, 123, 126, 131], "ζ = 3/4*": [19, 19, 25, 25, 31, 32, 32, 32, 39, 40, 40, 41, 42, 42, 43, 45, 45, 48, 48, 48, 49, 49, 52, 55, 55, 55, 57, 57, 57, 58, 66, 68, 68, 68, 68, 69, 69, 71, 71, 71, 73, 73, 80, 80, 83, 83, 84, 84, 85, 85, 85, 90, 92, 93, 93, 101, 104, 104, 107, 108, 108, 117, 117, 124, 125, 127], "ζ = 3/2": [25, 25, 25, 25, 33, 33, 33, 33, 34, 34, 36, 36, 43, 43, 43, 43, 45, 45, 48, 48, 48, 48, 56, 56, 57, 57, 57, 57, 61, 61, 67, 67, 67, 67, 67, 67, 73, 73, 73, 73, 73, 73, 78, 78, 78, 78, 84, 84, 86, 86, 86, 86, 95, 95, 100, 100, 100, 100, 115, 115, 115, 115, 115, 115, 125, 125]}}, "density_of_states": {"bin_width_cm-1": 10, "percent_of_modes": [0, 2, 5, 9, 15, 12, 11, 12, 12, 6, 7, 3, 5, 0]}, "mean_frequency_cm-1": 68, "mean_frequency_by_element_cm-1": {"Cs": 54, "Pb": 67, "Br": 77}, "debye_temperature_of_the_mean_frequency_K": 130, "widest_gap_cm-1": 0, "zero_point_energy_meV_per_atom": 12.6, "vibrational_free_energy_meV_per_atom": {"50 K": 10, "100 K": -2, "200 K": -42, "298 K": -93, "600 K": -297, "1000 K": -628}, "vibrational_entropy_J_per_K_mol_atoms": {"50 K": 14.7, "100 K": 29.2, "200 K": 45.6, "298 K": 55.4, "600 K": 72.8, "1000 K": 85.5}, "isochoric_heat_capacity_J_per_K_mol_atoms": {"50 K": 18.1, "100 K": 22.8, "200 K": 24.4, "298 K": 24.7, "600 K": 24.9, "1000 K": 24.9}, "isochoric_specific_heat_at_298_K_J_per_g_K": 0.223, "mean_on_site_force_constant_N_per_m": {"Cs": 27, "Pb": 68, "Br": 31}, "rms_displacement_along_one_axis_at_298_K_Å": {"Cs": 0.182, "Pb": 0.144, "Br": 0.175}, "rms_displacement_along_one_axis_at_0_K_Å": {"Cs": 0.053, "Pb": 0.041, "Br": 0.058}, "rms_displacement_by_axis_at_298_K_Å": {"Cs": {"c": 0.171, "perpendicular to c": 0.188}, "Pb": {"c": 0.138, "perpendicular to c": 0.147}, "Br": {"c": 0.172, "perpendicular to c": 0.177}}}, "measured": ["Measured on Cs4PbBr6 (R-3c): highest zone-centre phonon 126 cm⁻¹ (film, Raman spectroscopy)."], "structure": {"cell": {"a": 13.597, "c": 17.244}, "sites": [["Cs", "6a", 0, 0, 0.25], ["Cs", "18e", 0.3769, 0, 0.25], ["Pb", "6b", 0, 0, 0], ["Br", "36f", 0.0297, 0.1948, 0.398]], "relaxed_in": "r²SCAN+rVV10", "starting_structure": "a measured one from the Crystallography Open Database"}, "ground_state": {"method": "r²SCAN+rVV10", "program": "dft", "energy_above_hull_meV_per_atom": 0, "magnetic_order": "none"}, "notes_on_the_results": {"notes": ["The zone's boundary is listed only where a wave doubles the cell. The softest mode there has 53% of its kinetic energy on Cs, 35% on Br and 13% on Pb. Cs moves furthest.", "The spectrum has no gap wider than 6 cm⁻¹."]}, "run_times": {"this_property": ["r²SCAN+rVV10 single point (22 atoms, 16 k-points): 33 s on 4 vCPUs (Intel Xeon).", "r²SCAN+rVV10 single point, 56 runs: from 7 s (22 atoms, 16 k-points) to 44 s (44 atoms, 2×2×2 k-mesh) on 16 vCPUs, summing to 20 min.", "r²SCAN DFPT permittivity and Born charges with their ground state (22 atoms, 3×3×3 k-mesh, further k-points of its own for the field's response): 25 s on 16 vCPUs (AMD EPYC).", "phonopy, phonon spectrum and thermal properties from given force constants (22 atoms): 4 s on 4 vCPUs (AMD EPYC).", "phonopy, phonon density of states from given force constants (22 atoms): 2 s on 4 vCPUs (AMD EPYC).", "phonopy, phonon dispersion from given force constants (22 atoms): 2 s on 4 vCPUs (AMD EPYC).", "Together these used 5.6 vCPU-hours."]}}